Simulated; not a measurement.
{"formula": "Ca4NiZn3", "space_group": "Pmm2", "property": "electric field gradients and quadrupole couplings", "method": {"name": "r²SCAN", "program": "our DFT code", "known_error": "In our tests on 74 crystals, 83 quadrupole couplings of various elements lay typically 10% from the measured ones, and within 25% four times in five, though small ones can be far off."}, "notes": ["The gradients are for atoms at rest. Vzz is the tensor's principal value of largest size. A coupling is the size of eQVzz/h, for the isotope's tabulated quadrupole moment Q (Stone, IAEA, INDC(NDS)-0833, 2021). A site's number counts its element's sites in the structure's order.", "The gradient at Ni is less sure than the known error says. In our repeats of gradients over 0.3 × 10²¹ V/m² that passed our other checks, our DFT code's and VASP's sizes differed by over a quarter at 17 of 48 sites of Ni and 12 of 44 of Ir, against 4% of all others."], "caution": "Some of these results are doubtful; see the notes after them.", "values": {"sites": {"Ca1": {"Vzz_1e21_V_per_m2": 0.13, "asymmetry": 0.31, "isotope": "43Ca", "quadrupole_coupling_size_MHz": 0.131, "highest_NQR_line_MHz": 0.028}, "Ca2": {"Vzz_1e21_V_per_m2": 0.78, "asymmetry": 0.67, "isotope": "43Ca", "quadrupole_coupling_size_MHz": 0.766, "highest_NQR_line_MHz": 0.156}, "Ca3": {"Vzz_1e21_V_per_m2": -1.25, "asymmetry": 0.51, "isotope": "43Ca", "quadrupole_coupling_size_MHz": 1.23, "highest_NQR_line_MHz": 0.258}, "Ca4": {"Vzz_1e21_V_per_m2": -1.23, "asymmetry": 0.1, "isotope": "43Ca", "quadrupole_coupling_size_MHz": 1.21, "highest_NQR_line_MHz": 0.26}, "Ni": {"Vzz_1e21_V_per_m2": 1.65, "asymmetry": 0.6, "isotope": "61Ni", "quadrupole_coupling_size_MHz": 6.45, "highest_NQR_line_MHz": 3.41}, "Zn1": {"Vzz_1e21_V_per_m2": -5.47, "asymmetry": 0.75, "Vzz_axis": "along b", "isotope": "67Zn", "quadrupole_coupling_size_MHz": 16.1, "highest_NQR_line_MHz": 4.45}, "Zn2": {"Vzz_1e21_V_per_m2": 3.59, "asymmetry": 0.46, "Vzz_axis": "along a", "isotope": "67Zn", "quadrupole_coupling_size_MHz": 10.6, "highest_NQR_line_MHz": 3.06}, "Zn3": {"Vzz_1e21_V_per_m2": 3.52, "asymmetry": 0.34, "Vzz_axis": "along a", "isotope": "67Zn", "quadrupole_coupling_size_MHz": 10.4, "highest_NQR_line_MHz": 3.05}}}, "structure": {"cell": {"a": 4.256, "b": 4.258, "c": 11.036}, "sites": [["Ca", "1a", 0, 0, 0], ["Ca", "1b", 0, 0.5, 0.3034], ["Ca", "1c", 0.5, 0, 0.5235], ["Ca", "1d", 0.5, 0.5, 0.7964], ["Ni", "1a", 0, 0, 0.7067], ["Zn", "1b", 0, 0.5, 0.604], ["Zn", "1c", 0.5, 0, 0.2187], ["Zn", "1d", 0.5, 0.5, 0.0915]], "relaxed_in": "r²SCAN", "starting_structure": "a calculated one from the Alexandria database"}, "ground_state": {"method": "r²SCAN", "program": "our DFT code", "energy_above_hull_meV_per_atom": 17, "magnetic_order": "none"}, "notes_on_the_results": {"notes": ["At Ca1, Ca2, Ca3, Ca4 and Ni, a coarser mesh of k-points may change the gradient by up to a quarter, or by 0.04 × 10²¹ V/m² where it is small."]}, "run_times": {"this_property": ["Our DFT code, r²SCAN single point with electric field gradients, 2 runs (8 atoms): 31 s (968 k-points) and 43 s (1,960 k-points) on 16 vCPUs (AMD EPYC)."]}}